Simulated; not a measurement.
{"formula": "SrIn2Cl4", "space_group": "C2/m", "property": "effective masses", "method": {"name": "r²SCAN+rVV10 without spin–orbit coupling or phonons, as the bare bands' conductivity masses, averaged over each edge's carriers at 300 K", "program": "The DFT code and BoltzTraP2 26.3.1", "known_error": "In our tests against HSE06 with spin–orbit coupling, r²SCAN's mean masses were 8% off for the electrons of 12 semiconductors and 13% off for the holes of nine, which were mostly too light."}, "notes": ["A carrier's mass is the harmonic mean over directions.", "The distance to the next band is the least at one k-point, among the states within 0.1 eV of the edge.", "Coordinates of k are in the reciprocal axes of the conventional cell.", "The remaining notes are on the crystal's structure and ground state.", "The gap of a halide in r²SCAN+rVV10 is typically 25 to 35% too narrow, by our tests."], "values": {"electron_mass_mₑ": 0.63, "electron_masses_by_direction_mₑ": {"at 12° from c": 0.47, "along b": 0.57, "at 12° from the normal to the bc plane": 1.2}, "electron_mass_within_layers_mₑ": 0.71, "electron_density_of_states_mass_mₑ": 0.68, "effective_density_of_conduction_states_at_300_K_per_cm3": 1.4e+19, "conduction_bottom_at": "zone-boundary point k = (0, 0, 0.5)", "distance_to_the_next_conduction_band_eV": 0.58, "hole_mass_mₑ": 1.6, "hole_masses_by_direction_mₑ": {"at 6° from a": 0.81, "along b": 1.9, "at 6° from the normal to the ab plane": 10}, "hole_mass_within_layers_mₑ": 2.1, "hole_density_of_states_mass_mₑ": 3.4, "effective_density_of_valence_states_at_300_K_per_cm3": 1.6e+20, "valence_top_at": "near k = (0.02, 0.23, −0.06)", "distance_to_the_next_valence_band_eV": 0.76}, "structure": {"cell": {"a": 14.768, "b": 4.236, "c": 8.093, "beta": 117.23}, "sites": [["Sr", "2a", 0, 0, 0], ["In", "4i", 0.1348, 0, 0.5772], ["Cl", "4i", 0.2087, 0, 0.2839], ["Cl", "4i", 0.4699, 0, 0.2112]], "relaxed_in": "r²SCAN+rVV10", "starting_structure": "a calculated one from the Alexandria database"}, "ground_state": {"method": "r²SCAN+rVV10", "program": "dft", "energy_above_hull_meV_per_atom": 83, "magnetic_order": "none"}, "notes_on_the_results": {"notes": ["The remaining notes are on the crystal's structure and ground state.", "The crystal's relaxation began in space group P-1 with 7 atoms in the primitive cell, and ended within 0.03 Å of the higher symmetry of space group C2/m."]}, "run_times": {"this_property": ["r²SCAN+rVV10 single point with band energies, 5 runs (7 atoms, 48 k-points): from 6 s (bands at 121 k-points) to 16 s (bands at 276 k-points) on 16 vCPUs (Intel Xeon), summing to 50 s.", "r²SCAN+rVV10 single point with band energies (7 atoms, 48 k-points, bands at 1 k-point): 5 s on 4 vCPUs (AMD EPYC).", "BoltzTraP2, band interpolation and Boltzmann transport (7 atoms, 2 bands, 624 irreducible k-points): 10 s on 4 vCPUs (AMD EPYC).", "Together these used 14 vCPU-minutes."]}}